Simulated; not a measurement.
{"formula": "SrNiO3", "space_group": "Pm-3m", "property": "optical response and colour of a metal", "method": {"name": "r²SCAN+U (U = 2.4 eV on Ni)", "program": "dft", "known_error": "In our tests on 21 metals, its reflectance near 633 nm missed the measured one by 4 percentage points in the median, but by 19 to 28 in copper, TiN and AuAl₂, and in an earlier test by 38 in VN."}, "notes": ["The spectrum is that of independent particles, without local fields or spin–orbit coupling. The free electrons' damping isn't calculated, but taken as 0.1 eV. The transitions between bands are smeared by 0.1 eV, and their lifetimes, which would smooth peaks and dips, are left out.", "A reflectance is a flat surface's at normal incidence, and the colour is that of its mirror reflection in daylight. They and ε are means over polarisations. The film is free-standing and has that mean ε, and the sunlight is AM1.5G. The sphere is far smaller than the wavelength, and a value for a range is a mean over photon energy. The dip is the lowest clear local minimum from 390 to 750 nm, and its place is only rough.", "These are the figures of the magnetic order that is given, and can change much with that order. The plasma energy and colour can be far off if the moments are false.", "The lowest plasmon is taken as the first energy at which ε₁ rises through zero with an ε₂ under 2, or under 5 if that zero is sharp. The strongest peak of energy loss can lie far higher.", "The remaining notes are on the crystal's structure and ground state.", "r²SCAN+U can choose the wrong magnetic order, or give one to a crystal that really has none."], "caution": "The crystal's structure or ground state is in some doubt; see the notes after the results.", "structure": {"cell": {"a": 3.832}, "sites": [["Sr", "1a", 0, 0, 0], ["Ni", "1b", 0.5, 0.5, 0.5], ["O", "3c", 0, 0.5, 0.5]], "relaxed_in": "r²SCAN+U (U = 2.4 eV on Ni)", "starting_structure": "a calculated one from the Materials Project"}, "values": {"unscreened_plasma_energy_of_free_electrons_eV": 3.63, "lowest_plasmon_eV": 3.99, "interband_onset_eV": null, "width_of_clear_window_above_plasmon_eV": 0.0, "reflectance_percent": {"450 nm": 28, "550 nm": 26, "633 nm": 46, "650 nm": 46}, "permittivity_at_633_nm": {"ε1": -2.6, "ε2": 4.9}, "dip_in_reflectance": {"wavelength_nm": 420, "reflectance_percent": 24}, "interband_ε2": {"0.5 eV": 28, "0.75 eV": 13, "1 eV": 13, "1.25 eV": 10, "1.5 eV": 7.0, "2 eV": 4.4, "3 eV": 4.6, "5 eV": 0.63}, "plasmonic_quality_−ε1/ε2_at_633_nm": 0.53, "colour_CIELAB": {"L*": 64, "a*": 11, "b*": 7, "C*": 13}, "sunlight_absorbed_by_an_opaque_piece_percent": 48, "daylight_through_a_10_nm_film_percent": 64, "absorption_of_a_small_sphere_in_water_um2_per_um3": {"400 to 700 nm": 39, "700 to 1350 nm": 16}, "mean_interband_ε2_from_800_to_2500_nm": 13}, "ground_state": {"method": "r²SCAN+U", "program": "dft", "energy_above_hull_meV_per_atom": 147, "magnetic_order": "ferrimagnetic"}, "notes_on_the_results": {"notes": ["The mean ε₁ first rises through zero at 2.23 eV, but with an ε₂ of 3.7 that is too damped to count as a plasmon. With such a loss a zero counts only if its width is under a fifth of its energy, and this one's width is 0.59 eV. The lowest zero that is sharp, or has little loss, is the plasmon at 3.99 eV.", "Up to 8 eV, the mean ε₂ of the transitions between bands has local peaks of 5.1 at 2.4 eV, 5.7 at 3.2 eV and 2.2 at 6.2 eV. It is already over 1 at 0.3 eV, the lowest energy that is looked at, so no onset is given. But it falls under 1 higher up. Counting only energies below 5 eV, it stays there longest from 4.07 eV, and that stretch ends at 5.35 eV. It is over 1 at the plasmon, so no clear window, in which it would stay under 1, opens there.", "Between 0.5 and 5 eV, a small sphere of it in water absorbs with its most prominent peak at 3.43 eV, where its cross-section for each volume is 105 μm² per μm³ and ε is −2.0 + 2.6i. The sphere's plasmon needs ε₁ near −3.5 and a small ε₂.", "The remaining notes are on the crystal's structure and ground state.", "The crystal lies 147 meV per atom above another structure of this formula, one from our own calculations in space group Pnma.", "The crystal comes out as a metal with its U, which suits insulators: a U favours moments, and an order of charges or orbitals that would open a gap can be missed."]}, "run_times": {"this_property": ["r²SCAN+U single point with independent-particle optics (5 atoms, 1,458 k-points, 55 bands, k·p interpolation between the k-points, spin-polarised): 43 s on 4 vCPUs (AMD EPYC)."]}}